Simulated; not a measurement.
{"series": "Ions by the loss of CO from Ni(CO)ₙ(N2), in the gas", "what_changes": "the number of CO ligands, n", "about": "These values are gathered from the members' own records, and the series may have further members that aren't given here. A pair of members is compared in the methods that have both. The methods disagree on it if two put it in opposite orders, each by more than any stated margin, and it's otherwise too close to tell if one is within that margin. Signs are counted likewise. A percentage is null where the mean size is within the margin. Agreement between methods doesn't show that they're right.", "quantities": [{"quantity": "the threshold at 0 K of dissociative ionisation, in eV", "methods_and_checks": ["A threshold is the least energy that an electron has to bring for the parts at rest, with no barrier or resonance calculated, and a negative one means that the step gives out energy. Single points in PySCF, in a triple-zeta basis with diffuse functions (quadruple zeta for CCSD(T)), on ωB97X-D3(BJ) structures, with a shared spin–orbit shift and, unless the value is vertical, zero-point energy. A member may never have been made. Each ion has the lowest form that any start reached. Other isomers weren't searched for, and may lie lower. The check that follows covers only the members that are marked as within it. On 16 measured thresholds of dissociative ionisation (of halomethanes, three hydrides and three carbonyls), ωB97M-V is off by a mean of 0.25 eV (2.1%), which passes the limit of 3% that was set beforehand, as do its trends."], "members": [{"member": "e⁻ + Ni(CO)(N2) → Ni(N2)⁺ + CO + 2 e⁻", "note": "ωB97M-V is 0.85 eV from CCSD(T) for this value, so the main value is unsure. CCSD(T) is unsure, since its triples move it by 1.34 eV for this value.", "ωB97M-V": 8.7, "PBE0-D3(BJ)": 9.2, "r²SCAN-D4": 10.3, "B2GP-PLYP-D3(BJ)": 10.58, "CCSD(T)": 9.55}, {"member": "e⁻ + Ni(CO)2(N2) → Ni(CO)(N2)⁺ + CO + 2 e⁻", "note": "ωB97M-V is 0.85 eV from CCSD(T) for this value, so the main value is unsure. CCSD(T) is unsure, since its triples move it by 1.46 eV for this value. Its own record has more doubts.", "ωB97M-V": 8.2, "PBE0-D3(BJ)": 8.68, "r²SCAN-D4": 9.78, "B2GP-PLYP-D3(BJ)": 10.44, "CCSD(T)": 9.06}, {"member": "e⁻ + Ni(CO)3(N2) → Ni(CO)2(N2)⁺ + CO + 2 e⁻", "note": "ωB97M-V lies 0.46 eV outside the other functionals' range for this value, so the main value is unsure. In smaller compounds of transition metals where it did so, CCSD(T) usually lay towards the others. The double hybrid lies 1.02 eV outside the other functionals' range for this value. Either side may be wrong, as where one determinant describes a species badly.", "ωB97M-V": 8.18, "PBE0-D3(BJ)": 8.64, "r²SCAN-D4": 9.75, "B2GP-PLYP-D3(BJ)": 10.78}], "agreement": {"margin": 0.05, "all methods": {"on_each_member's_sign": {"agree": 3, "disagree": 0}, "on_each_pair's_order": {"agree": 1, "disagree": 1, "too_close_to_tell": 1}}, "PBE0-D3(BJ) against ωB97M-V": {"on_each_member's_sign": {"agree": 3, "disagree": 0}, "on_each_pair's_order": {"agree": 2, "disagree": 0, "too_close_to_tell": 1}, "mean_difference": 0.48, "mean_absolute_difference_as_percent_of_the_mean_size": 5.7, "mean_absolute_difference_in_changes_between_members_as_percent_of_their_mean_size": 7.7}, "r²SCAN-D4 against ωB97M-V": {"on_each_member's_sign": {"agree": 3, "disagree": 0}, "on_each_pair's_order": {"agree": 2, "disagree": 0, "too_close_to_tell": 1}, "mean_difference": 1.58, "mean_absolute_difference_as_percent_of_the_mean_size": 18.9, "mean_absolute_difference_in_changes_between_members_as_percent_of_their_mean_size": 5.8}, "B2GP-PLYP-D3(BJ) against ωB97M-V": {"on_each_member's_sign": {"agree": 3, "disagree": 0}, "on_each_pair's_order": {"agree": 1, "disagree": 1, "too_close_to_tell": 1}, "mean_difference": 2.24, "mean_absolute_difference_as_percent_of_the_mean_size": 26.8, "mean_absolute_difference_in_changes_between_members_as_percent_of_their_mean_size": 138.5}, "CCSD(T) against ωB97M-V": {"on_each_member's_sign": {"agree": 2, "disagree": 0}, "on_each_pair's_order": {"agree": 1, "disagree": 0}, "mean_difference": 0.855, "mean_absolute_difference_as_percent_of_the_mean_size": 10.1, "mean_absolute_difference_in_changes_between_members_as_percent_of_their_mean_size": 2.0}}}, {"quantity": "the threshold at 0 K of dissociative attachment, with the electron on what remains, in eV", "methods_and_checks": ["A threshold is the least energy that an electron has to bring for the parts at rest, with no barrier or resonance calculated, and a negative one means that the step gives out energy. Single points in PySCF, in a triple-zeta basis with diffuse functions (quadruple zeta for CCSD(T)), on ωB97X-D3(BJ) structures, with a shared spin–orbit shift and, unless the value is vertical, zero-point energy. A member may never have been made. Each ion has the lowest form that any start reached. Other isomers weren't searched for, and may lie lower. Thresholds of attachment aren't checked against measurements."], "members": [{"member": "e⁻ + Ni(CO)(N2) → Ni(N2)⁻ (as loosely held pieces) + CO", "note": "Ni(N2)⁻ has 1 stretched or broken Ni–N bond (4.74 Å). Without the long bond, its pieces are Ni (Hirshfeld charge -0.95) and N2 (Hirshfeld charge -0.05). So this value isn't comparable with an intact ion's. ωB97M-V is 0.75 eV from CCSD(T) for this value, so the main value is unsure. CCSD(T) is unsure, since its triples move it by 1.02 eV for this value. Its own record has more doubts.", "ωB97M-V": 1.22, "PBE0-D3(BJ)": 1.57, "r²SCAN-D4": 2.38, "B2GP-PLYP-D3(BJ)": 3.08, "CCSD(T)": 1.97}, {"member": "e⁻ + Ni(CO)2(N2) → Ni(CO)(N2)⁻ + CO", "note": "The double hybrid lies 2.31 eV outside the other functionals' range for this value. Either side may be wrong, as where one determinant describes a species badly. In the reference determinant of CCSD(T), Ni(CO)(N2)⁻ is a mixture of spins (⟨S²⟩ is 1.18, against 0.75 for a pure doublet), which makes CCSD(T) and B2GP-PLYP-D3(BJ) less sure.", "ωB97M-V": 0.91, "PBE0-D3(BJ)": 0.82, "r²SCAN-D4": 0.93, "B2GP-PLYP-D3(BJ)": 3.24, "CCSD(T)": 1.23}, {"member": "e⁻ + Ni(CO)3(N2) → Ni(CO)2(N2)⁻ + CO", "note": "The double hybrid lies 1.62 eV outside the other functionals' range for this value. Either side may be wrong, as where one determinant describes a species badly. In the reference determinant of B2GP-PLYP-D3(BJ), Ni(CO)2(N2)⁻ is a mixture of spins (⟨S²⟩ is 1.28, against 0.75 for a pure doublet), which makes B2GP-PLYP-D3(BJ) less sure.", "ωB97M-V": 0.38, "PBE0-D3(BJ)": 0.13, "r²SCAN-D4": 0.05, "B2GP-PLYP-D3(BJ)": 2.0}], "agreement": {"margin": 0.05, "all methods": {"on_each_member's_sign": {"agree": 2, "disagree": 0, "too_close_to_tell": 1}, "on_each_pair's_order": {"agree": 2, "disagree": 1}}, "PBE0-D3(BJ) against ωB97M-V": {"on_each_member's_sign": {"agree": 3, "disagree": 0}, "on_each_pair's_order": {"agree": 3, "disagree": 0}, "mean_difference": 0.00333, "mean_absolute_difference_as_percent_of_the_mean_size": 27.5, "mean_absolute_difference_in_changes_between_members_as_percent_of_their_mean_size": 71.4}, "r²SCAN-D4 against ωB97M-V": {"on_each_member's_sign": {"agree": 2, "disagree": 0, "too_close_to_tell": 1}, "on_each_pair's_order": {"agree": 3, "disagree": 0}, "mean_difference": 0.283, "mean_absolute_difference_as_percent_of_the_mean_size": 60.2, "mean_absolute_difference_in_changes_between_members_as_percent_of_their_mean_size": 177.4}, "B2GP-PLYP-D3(BJ) against ωB97M-V": {"on_each_member's_sign": {"agree": 3, "disagree": 0}, "on_each_pair's_order": {"agree": 2, "disagree": 1}, "mean_difference": 1.94, "mean_absolute_difference_as_percent_of_the_mean_size": 231.5, "mean_absolute_difference_in_changes_between_members_as_percent_of_their_mean_size": 84.5}, "CCSD(T) against ωB97M-V": {"on_each_member's_sign": {"agree": 2, "disagree": 0}, "on_each_pair's_order": {"agree": 1, "disagree": 0}, "mean_difference": 0.535, "mean_absolute_difference_as_percent_of_the_mean_size": 50.2, "mean_absolute_difference_in_changes_between_members_as_percent_of_their_mean_size": 138.7}}}]}